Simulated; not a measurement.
{"formula": "PtCuAg2", "space_group": "Pmm2", "property": "plasma frequency and Fermi velocity", "method": {"name": "r²SCAN", "program": "The DFT code and BoltzTraP2 26.3.1", "known_error": "In our tests on 28 metals, its plasma frequencies missed the measured ones by 13% in the median and were mostly too high, most of all in the magnets Fe and FeSn, at 1.7 and 2.6 times the measured."}, "notes": ["BoltzTraP2 interpolated the bands from 531 irreducible k-points. The sums over the Fermi surface are at 300 K, without spin–orbit coupling. The plasma frequency is Drude's, unscreened. All electrons are taken to have one mean free path λ, which isn't calculated. Correlations that make electrons heavier are left out."], "structure": {"cell": {"a": 2.832, "b": 3.749, "c": 5.788}, "sites": [["Pt", "1a", 0, 0, 0], ["Cu", "1d", 0.5, 0.5, 0.2121], ["Ag", "1a", 0, 0, 0.4698], ["Ag", "1d", 0.5, 0.5, 0.7339]], "relaxed_in": "r²SCAN", "starting_structure": "a calculated one from the Alexandria database"}, "values": {"plasma_frequency_eV": 6.23, "rms_fermi_velocity_1e5_m_per_s": 8.83, "resistivity_times_mean_free_path_1e-16_ohm_m2": 11.7, "lowest_plasma_frequency_eV": 5.68, "highest_plasma_frequency_eV": 6.63, "resistivity_times_mean_free_path_along_best_axis_1e-16_ohm_m2": 9.46, "resistivity_times_mean_free_path_along_worst_axis_1e-16_ohm_m2": 14.6}, "ground_state": {"method": "r²SCAN", "program": "dft", "energy_above_hull_meV_per_atom": 83, "magnetic_order": "none"}, "notes_on_the_results": {"notes": ["The plasma frequency is 6.63 eV along a, 6.33 along b and 5.68 along c, with a root mean square of 6.23. On their own k-mesh, these sums have 0.29 states per eV and atom at the Fermi level.", "The resistivity times λ is 9.46 × 10⁻¹⁶ Ω m² along a, 12.0 along b and 14.6 along c, with a harmonic mean of 11.7."]}, "run_times": {"this_property": ["r²SCAN single point with band energies, 3 runs (4 atoms, 700 k-points): from 25 s (bands at 210 k-points) to 34 s (bands at 320 k-points) on 4 vCPUs (Intel Xeon), summing to 88 s.", "BoltzTraP2, band interpolation and Boltzmann transport, 2 runs (4 atoms, 5 bands): 13 s (531 irreducible k-points) and 14 s (210 irreducible k-points) on 4 vCPUs (Intel Xeon).", "Together these used 7.7 vCPU-minutes."]}}